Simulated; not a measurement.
{"formula": "CsNiP3O9", "space_group": "R3", "property": "orbital make-up of the electronic states", "method": {"name": "r²SCAN+U (U = 2.4 eV on Ni), with Löwdin's projections of the states", "program": "our DFT code", "known_error": "In our tests on eleven compounds of Cr to Ni, VASP's U, which acts on other orbitals than our DFT code's, gave the d states 1 to 9 points more of the valence edge, in one made the lowest empty state another band's, and moved the d states' centre up by up to 0.4 eV and the anion's p down by up to 0.6 in the five where those were compared, while another choice of orbitals often changes a share by 10 to 60% of itself."}, "notes": ["Our DFT code projects the states on free atoms' orbitals, made orthogonal by Löwdin's method, and our own script averages over energy, so counts and shares are approximate.", "A shell's centre is the mean energy of the middle 80% of its filled states, over all its element's atoms, and its marks are the means around their 10% and 90% points. Its count includes its share of the bonds, so a formally empty shell has one too.", "Energies are from the valence-band top, and states are counted down to −12 eV, or −17 for Cs 5p. A shell may have gaps between its marks, so its centre is a mean and needn't be a level. Weight in a distant band can pull a mark far out, and the centre too.", "The U lowers the filled states of the shell that it acts on and raises the empty ones, so these figures depend on its size.", "The shares of the highest filled and the lowest empty state are means over any states that are degenerate with them. Those within 0.3 eV can differ, since a flatter band nearby can outweigh that state.", "The rest of the states lies in shells that aren't named, such as most elements' outer s, or in no orbital, as between the atoms. Most metals' empty p shells aren't projected on, so their neighbours' counts and shares take in part of that weight.", "The empty d shell of Cs isn't projected on, so the other atoms' shares take in part of that weight.", "These states are calculated without spin–orbit coupling, which would split Cs 5p.", "The remaining notes are on the crystal's structure and ground state.", "In our tests on oxides of divalent Mn or Ni, the gap in r²SCAN with a U was mostly too narrow, by up to 1.8 eV.", "r²SCAN+U can choose the wrong magnetic order, or give one to a crystal that really has none."], "caution": "Some of these results are doubtful; see the notes after them.", "structure": {"cell": {"a": 10.252, "c": 7.43}, "sites": [["Cs", "3a", 0, 0, 0], ["Ni", "3a", 0, 0, 0.4993], ["P", "9b", 0.095, 0.7595, 0.3389], ["O", "9b", 0.0122, 0.6606, 0.5153], ["O", "9b", 0.0913, 0.9024, 0.3399], ["O", "9b", 0.1896, 0.0914, 0.6576]], "relaxed_in": "r²SCAN+U (U = 2.4 eV on Ni)", "starting_structure": "a calculated one from the Open Quantum Materials Database"}, "values": {"filled_shells": {"Cs 5p": {"electrons_per_atom": 6.0, "centre_eV": -5.59, "lower_mark_eV": -6.2, "upper_mark_eV": -4.0}, "Ni 3d": {"electrons_per_atom": 8.2, "centre_eV": -1.66, "lower_mark_eV": -4.5, "upper_mark_eV": -0.1}, "P 3p": {"electrons_per_atom": 1.1, "centre_eV": -5.86, "lower_mark_eV": -10.3, "upper_mark_eV": -1.8}, "O 2p": {"electrons_per_atom": 5.1, "centre_eV": -3.2, "lower_mark_eV": -7.4, "upper_mark_eV": -0.7}}, "shares_within_0.3_eV_of_the_valence_band_top_percent": {"O 2p": 53, "Ni 3d": 44, "P 3p": 1, "the rest": 2}, "shares_within_0.3_eV_of_the_conduction_band_bottom_percent": {"Ni 3d": 86, "O 2p": 6, "P 3p": 2, "the rest": 6}, "shares_of_the_highest_filled_state_percent": {"O 2p": 56, "Ni 3d": 41, "the rest": 2}, "shares_of_the_lowest_empty_state_percent": {"Ni 3d": 85, "O 2p": 5, "P 3p": 3, "the rest": 8}}, "ground_state": {"method": "r²SCAN+U", "program": "our DFT code", "energy_above_hull_meV_per_atom": 0, "magnetic_order": "antiferromagnetic"}, "notes_on_the_results": {"notes": ["What a shell has below the lowest energy that is counted, as in the 2s bands of N, O and F, is left out, so its count can be short. That limit may run through a band here, so the marks and centres of P 3p may depend on it.", "The highest energy at which Cs 5p holds most of the states is −5.65 eV, with no empty range between that and the next filled states.", "The remaining notes are on the crystal's structure and ground state.", "The crystal's relaxation moved far from the starting structure."]}, "run_times": {"this_property": ["Our DFT code, r²SCAN+U single point with density of states (28 atoms, 4×4×4 k-mesh, 8×8×8 k-mesh for the density of states, spin-polarised): 2.6 min on 16 vCPUs (Intel Xeon)."]}}